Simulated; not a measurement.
{"formula": "FeCo8", "space_group": "I4/mmm", "property": "Bader charges", "method": {"name": "r²SCAN, with Bader's analysis of the density", "program": "our DFT code", "known_error": "In our tests on over 100 crystals, our DFT code's and VASP's mean charges of an element differed by 0.01 e in the median, and by about 0.3 e at most, in perchlorates, where our DFT code's match a calculation with all the electrons."}, "notes": ["A Bader charge is not an oxidation state: in a salt it's usually smaller, and in an alloy it also counts how the atoms share the space.", "Our own script averages the atoms' charges, and gives any maximum of the density on a bond between two like atoms of a non-metal or metalloid to those atoms.", "Electrons between the atoms, as in an electride, count as an atom's unless the density has a maximum there.", "The remaining notes are on the crystal's structure and ground state.", "r²SCAN puts the magnetic metals Cr, Fe and Co too low in energy beside many of their compounds, so one that has been made can seem unstable, most of all where that element is among its competing phases.", "r²SCAN can give a metal moments that are too large, or that the real one lacks, and can choose the wrong order."], "structure": {"cell": {"a": 7.482, "c": 3.523}, "sites": [["Fe", "2a", 0, 0, 0], ["Co", "8h", 0.3308, 0.3308, 0], ["Co", "8i", 0.3369, 0, 0]], "relaxed_in": "r²SCAN", "starting_structure": "a calculated one from the Open Quantum Materials Database"}, "values": {"mean_charges_e": {"Fe": 0.28, "Co": -0.03}, "mean_basin_volumes_Å3": {"Fe": 10.7, "Co": 11.0}}, "ground_state": {"method": "r²SCAN", "program": "our DFT code", "energy_above_hull_meV_per_atom": 44, "magnetic_order": "ferromagnetic"}, "run_times": {"this_property": ["Our DFT code, r²SCAN single point with Bader charges (9 atoms, 1,029 k-points, spin-polarised): 59 s on 4 vCPUs (AMD EPYC)."]}}